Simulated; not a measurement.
{"step": "HfHCpN* → HfCpN* + H*", "abbreviations": {"Cp": "cyclopentadienyl, C5H5"}, "face": "HfN(100)", "about": "Part of a network of reactions for the thermal atomic layer deposition of HfN on itself. The slab was cut from the crystal at rev-vdW-DF2's lattice (a = 4.529 Å), and is 6.9 Å thick, with its lowest 50% of atoms held and Hf and N outermost. In rev-vdW-DF2 it had the lowest surface energy of 6 endings with the film's own formula, of 6 low-index faces that aren't polar, each in its smallest cell. In rev-vdW-DF2's tests of this slab with Cl, CO and an adatom, a finer k-mesh than the energies' moved an energy of adsorption by up to 0.02 eV (1.1%), a wider cell (where the site was the same) by 0.01 eV (0.6%), and more held layers by 0.07 eV (3.0%), where the percentages are of those energies' mean size. Its low work function can bring the program's warning of density in the vacuum, but 7.5 Å more vacuum moved the energies of NH₃, NH₂ and Br by at most 0.001 eV (0.1% of their binding). Vibrations are taken on a rigid slab, so by the reduced mass the stretch of a bond to one of its N, other than H's, can be a quarter or more too low.", "method": "Plane-wave PAW DFT in our DFT code. rev-vdW-DF2 made the structures and vibrations, from starts that learned potentials proposed, and r²SCAN+rVV10, optB88-vdW and RPBE are single points on those structures. optB88-vdW is close kin to rev-vdW-DF2, so their agreement shows little, and RPBE has no dispersion, so it binds large fragments too weakly. A star marks what is adsorbed. Each fragment is alone in its cell on a clean face, where a film that grows is crowded and rough. Energies are electronic, with no zero-point energy unless they say so. The slab is Hf40N40, with its lowest 40 atoms held, in a cell of 1.03 nm² by 25 Å, with a dipole correction. Its k-mesh is 2×2 shifted for structures and 3×3 for energies, which are extrapolated from a Gaussian smearing of 0.2 eV. Each energy had a search for lower electronic states. rev-vdW-DF2's also tested for a magnet, and the other methods have spin only where it found one. Wavenumbers are with the slab held still, so by the reduced mass the stretch of a bond to one of its atoms is too low, by up to about half where that atom is much the lighter. Reactants and products are each at their lowest found, and apart, from runs that aren't among those timed here. Atoms count as bonded within 1.22 times the sum of their covalent radii plus 0.1 Å, and hollows of different stacking aren't told apart.", "search": "The learned potential PET-MAD began 18 scans and 40 guesses with the bonds half made, and refined the lowest, which it also tried at 24 other places. Another learned potential climbed from 32 copies of the lowest tops. DFT tried 3 of the lowest paths, and a lower one may exist. Moves between sites and conformers are taken to be faster than the step. One calculator jumped between all these structures, which is the likely cause of any warning on its trajectory's energy.", "known_errors": ["Against 15 barriers of small molecules on Ru, Rh, Ir and NiAl, derived from measurements (three are those of functionals that match molecular beams, one of them RPBE), the mean absolute error was 0.41 eV (46% of the mean size) in rev-vdW-DF2, 0.50 (55%) in r²SCAN+rVV10, 0.35 (39%) in optB88-vdW and 0.16 (18%) in RPBE. On average rev-vdW-DF2 put the 7 from the gas 0.56 eV (77%) too low, the 5 splittings on the surface 0.29 eV (31%) too low and the 3 recombinations 0.28 eV (22%) too high. In rev-vdW-DF2, 29 differences between them of over 0.2 eV (0.87 on average) were 58% off, and 86% had the right sign. So rev-vdW-DF2 missed our pass mark (0.2 eV and 25%, with differences under 50% off and 85% right in sign). RPBE met it. Trends between faces are barely tested. No measured case had a halogen, a precursor or a large ligand, or was on Mo or a silicide.", "In all 26 whole reactions that were checked against tabulated enthalpies (of metal halides, carbonyls and RuO₄), all four methods put the way from the gaseous precursor to the film too far uphill, by a mean 1.6 to 1.9 eV a molecule (47% to 57% of the mean size). Their spread doesn't show this error, and how it's shared among the steps is unknown.", "A random 162 steps were searched again on PET-MAD alone, about three times as hard and from another seed. In rev-vdW-DF2 its top was over 0.1 eV lower (about 14% of a typical barrier) in 24, and that much higher in 11. Only 10 of the lower ones were converged saddles that lead to the products, and those were at most 0.5 eV lower.", "As a test of the program alone, VASP made r²SCAN+rVV10 single points on the same structures for 1099 steps of smaller fragments without spin. Its barriers differed from our DFT code's by a mean 0.004 eV (0.6% of their mean size), and by at most 0.03."], "outcome": "The top is a saddle that was converged on DFT's forces, with a negative curvature along its mode. DFT relaxations from its two sides gave the structures before and after it. Those could stop at 0.05 eV/Å, so either may be a shelf and no true minimum.", "top_above_the_reactants_eV": {"rev-vdW-DF2": 1.31, "r²SCAN+rVV10": 1.24, "optB88-vdW": 1.28, "RPBE": 1.28, "range": "0.07 eV, 5% of their mean size (0.07 eV without RPBE)"}, "reaction_energy_eV": {"rev-vdW-DF2": 0.89, "r²SCAN+rVV10": 0.79, "optB88-vdW": 0.81, "RPBE": 0.78, "range": "0.11 eV, 13% of their mean size (0.10 eV without RPBE)", "signs": "agree"}, "rates": {"about": "By transition-state theory, at kT/h over the highest in free energy of the top and the two sides, with no tunnelling, diffusion or count of equivalent paths. Where two fragments meet, a constant is per site, and is to be multiplied by both coverages. The adsorbate's atoms vibrate harmonically on a rigid slab, with imaginary modes and those under 50 cm⁻¹ raised to that, which understates the entropy of what is loosely bound.", "°C": [200, 300, 400], "forward": {"rev-vdW-DF2_zero_point_change_to_the_top_eV": -0.07, "rev-vdW-DF2_prefactor_over_the_top_at_300_°C_per_s": "1.2e+13", "log10_rate_constant_per_s": {"rev-vdW-DF2": [-0.2, 2.2, 3.9], "r²SCAN+rVV10": [0.6, 2.8, 4.4], "optB88-vdW": [0.2, 2.5, 4.1], "RPBE": [0.2, 2.5, 4.1], "range": [0.8, 0.6, 0.5], "range_without_RPBE": [0.8, 0.6, 0.5]}}, "backward": {"rev-vdW-DF2_zero_point_change_to_the_top_eV": -0.02, "rev-vdW-DF2_prefactor_over_the_top_at_300_°C_per_s": "6.3e+12", "log10_rate_constant_per_s": {"rev-vdW-DF2": [8.5, 9.2, 9.8], "r²SCAN+rVV10": [8.2, 9.0, 9.6], "optB88-vdW": [8.0, 8.9, 9.5], "RPBE": [7.6, 8.6, 9.2], "range": [0.9, 0.6, 0.6], "range_without_RPBE": [0.5, 0.3, 0.3]}}}, "in_rev-vdW-DF2": {"apart": {"HfHCpN*": "Hf to 4 Hf and 1 N; H to 1 Hf; N to 1 Hf", "HfCpN*": "Hf to 4 Hf and 1 N; C to 1 Hf; N to 1 Hf", "H*": "H to 1 Hf"}, "along_the_path": {"before": {"eV_against_the_top_on_the_structures_mesh": -1.24, "parting_Hf1–H12_Å": 1.94, "bonded": "Hf to 4 Hf and 1 N; H to 1 Hf; N to 1 Hf"}, "top": {"eV_against_the_top_on_the_structures_mesh": 0.0, "parting_Hf1–H12_Å": 3.43, "bonded": "Hf to 4 Hf and 1 N; C to 1 Hf; H to 1 Hf; N to 1 Hf"}, "after": {"eV_against_the_top_on_the_structures_mesh": -0.37, "parting_Hf1–H12_Å": 5.08, "bonded": "Hf to 4 Hf and 1 N; C to 1 Hf; H to 1 Hf; N to 1 Hf"}}, "at_the_top": {"bonds_to_the_slab_Å": {"Hf1–N(s)": [2.17], "Hf1–Hf(s)": [3.01, 3.16, 3.27, 3.27], "C4–Hf(s)": [2.85], "H12–Hf(s)": [1.99], "N13–Hf(s)": [1.95]}, "own_bonds_Å": {"Hf1–C2": 2.61, "Hf1–C4": 2.65, "C2–C4": 1.43, "Hf1–C6": 2.6, "C4–C6": 1.43, "Hf1–C8": 2.52, "C6–C8": 1.41, "Hf1–C10": 2.52, "C2–C10": 1.41, "C8–C10": 1.43, "Hf1–N13": 1.92}, "bader_charge_e": -1.08, "bader_charges_e": {"Hf1": 1.57, "C2": -0.13, "C4": -0.27, "C6": -0.14, "C8": -0.16, "C10": -0.16, "N13": -1.46}, "work_function_eV": {"clean": 2.87, "with_it": 3.65}, "d_band_centre_of_the_bonded_atoms_when_clean_eV": 1.44, "moment_of_the_cell_μB": 0.43, "largest_move_of_a_slab_atom_Å": 0.4, "wavenumbers_cm-1": "405i 52 67 77 82 109 132 168 215 260 266 592 596 631 712 738 742 757 761 821 827 853 858 989 995 1045 1053 1107 1233 1239 1338 1349 1407 1422 3029 3126 3137 3146 3153", "structure_Å": "Hf1 0.00 0.00 2.17; C2 2.31 0.03 3.39; H3 3.01 0.83 3.17; C4 2.26 -1.25 2.75; H5 3.07 -1.68 2.15; C6 1.19 -2.00 3.33; H7 0.92 -3.02 3.09; C8 0.58 -1.19 4.32; H9 -0.27 -1.46 4.94; C10 1.27 0.07 4.35; H11 1.04 0.91 4.99; H12 2.29 2.51 1.67; N13 -1.67 0.95 2.17; Hf(s) 1.18 2.18 0.04; Hf(s) 2.15 -0.97 -0.09; Hf(s) -2.02 1.14 0.25; Hf(s) -0.99 -2.02 -0.05; N(s) 0.09 0.09 0.01"}}, "run_times": ["a search for a fragment's poses with the learned potential PET-MAD (93 atoms): 623 s on 16 vCPUs (AMD EPYC).", "a search for a step's saddles with the learned potential PET-MAD (93 atoms): 1,187 s on 16 vCPUs (Intel Xeon).", "rev-vdW-DF2 search for a saddle and its ends in our DFT code, with the learned potential PET-MAD choosing the steps, 2 runs (93 atoms): 2,004 to 2,140 s each on 16 vCPUs (AMD EPYC).", "rev-vdW-DF2 relaxation of a slab in our DFT code (80 atoms): 41 s on 16 vCPUs (AMD EPYC).", "rev-vdW-DF2 single point on a slab in our DFT code, with a search for lower electronic states, 3 runs (80 to 93 atoms): 50 to 651 s each on 16 vCPUs (AMD EPYC, Intel Xeon).", "r²SCAN+rVV10 single point on a slab in our DFT code, with a search for lower electronic states, 2 runs (80 to 93 atoms): 185 to 1,200 s each on 16 vCPUs (AMD EPYC).", "optB88-vdW single point on a slab in our DFT code, with a search for lower electronic states, 2 runs (80 to 93 atoms): 68 to 640 s each on 16 vCPUs (AMD EPYC).", "RPBE single point on a slab in our DFT code, with a search for lower electronic states, 2 runs (80 to 93 atoms): 60 to 573 s each on 16 vCPUs (AMD EPYC).", "searches for saddles and their ends with a learned potential, and not DFT (93 atoms): 20 s on one shared H100.", "rev-vdW-DF2 force constants of an adsorbate by finite differences in our DFT code, 3 runs (93 atoms): 1,536 to 3,573 s each on 16 vCPUs (Intel Xeon)."]}